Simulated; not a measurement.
{"formula": "K2LiBO3", "space_group": "C2", "property": "large polarons", "method": {"name": "r²SCAN, by Fröhlich's model and Feynman's solution of it, from the band masses, the Born charges and the vibrations at Γ", "program": "dft", "known_error": "In our tests on six simple semiconductors and halides, the electrons' coupling lay within 20% of the value that follows from measurements in five (listed by Devreese, arXiv:cond-mat/0004497) and was half of it in CuCl (whose measured phonon we took from memory), and holes, edges of d or f bands and compounds of Pb, Bi or Po weren't tested."}, "notes": ["Masses are in electron masses, at the polar phonons' energy from each band edge, and α is the Fröhlich coupling. The model leaves out short-range forces, which can trap a carrier whatever its α.", "Here k is in the reciprocal vectors of the cell that is given.", "The remaining notes are on the crystal's structure and ground state.", "The gap in r²SCAN is typically 20 to 30% too narrow, by our tests."], "structure": {"cell": {"a": 8.718, "b": 6.062, "c": 7.329, "beta": 102.9}, "sites": [["K", "2a", 0, 0, 0], ["K", "2b", 0, 0.1625, 0.5], ["K", "4c", 0.1741, 0.6646, 0.6764], ["Li", "4c", 0.1354, 0.4066, 0.9687], ["B", "4c", 0.1477, 0.6389, 0.2166], ["O", "4c", 0.0674, 0.4374, 0.2116], ["O", "4c", 0.13, 0.8072, 0.3351], ["O", "4c", 0.2409, 0.6661, 0.0856]], "relaxed_in": "r²SCAN", "starting_structure": "a measured one from the Crystallography Open Database"}, "values": {"electron_frohlich_coupling": 4.23, "electron_polaron_binding_meV": 179, "electron_polaron_mass_m_e": 1.5, "hole_frohlich_coupling": 18.3, "hole_polaron_binding_meV": null, "hole_polaron_mass_m_e": null, "mean_longitudinal_polar_phonon_meV": 40}, "ground_state": {"method": "r²SCAN", "program": "dft", "energy_above_hull_meV_per_atom": 0, "magnetic_order": "none"}, "notes_on_the_results": {"notes": ["ε∞ is 2.47 and ε₀ is 8.67, and 1/ε∞ − 1/ε₀, as a mean over directions, is 0.288. The longitudinal polar modes that screen most lie between 12 and 148 meV. One mean stands for them only roughly.", "Electrons, at Γ: the conductivity mass is 0.54, and α uses ⟨√m⟩² = 0.54. Summed over the polar modes, α is 4.23, and with a mean phonon of 40 meV the length √(ħ/2mω) is 13.3 Å. The polaron is bound by 179 meV, and its mass is 1.5.", "Holes, at a point near k = (0.39, 0.02, −0.09): the conductivity mass is 9.5, and α uses ⟨√m⟩² = 10. Summed over the polar modes, α is 18.30, and with a mean phonon of 40 meV the length √(ħ/2mω) is 3.1 Å. The polaron is bound by 1530 meV, and its mass is 27000. With the band's anisotropy, the coupling adds to the polaron's mass, to first order, as α = 24.15 would in a round band. By direction and band, the masses run from about 3.4 to 26 or more, so one mass stands for them only roughly. The polaron's binding and mass count as no value, since so strongly coupled a carrier may well trap itself and hop, which a large polaron's model doesn't describe. Many carriers would lie further from the edge than the band was followed, so the conductivity mass and the polaron's mass are rough. At Γ the valence bands are within 0.02 eV of this edge, which a parabola with that conductivity mass wouldn't be, so the holes' values are rough.", "Each band within 0.12 eV of an edge is calculated out to 0.4 Å⁻¹ from it, and interpolated smoothly between the calculated directions. The conductivity mass is from the carriers' mean squared speed in those bands, by Boltzmann's weights. Their kT is set to two fifths of the phonons' energy, so that a parabolic band's current would be carried at that energy.", "For the coupling and the range of masses, a band is taken as a parabola in each direction, which understates α and the polaron's mass where it flattens further out. Where it doesn't reach the phonons' energy, the parabola is fitted where it comes nearest to that, and is rough. In the coupling, a split-off band counts by its Boltzmann factor at 300 K, or is left out if it's over 0.04 eV away and flat in some direction. A polaron's mass is the conductivity mass times the factor that Feynman's whole solution gives for the ellipsoid that best fits its band."]}, "run_times": {"this_property": ["r²SCAN DFPT Γ-point phonons, permittivity and Born charges with their ground state (14 atoms, 48 k-points, further k-points of its own for the field's response): 88 s on 4 vCPUs (Intel Xeon 6975P-C).", "r²SCAN single point with band energies, 2 runs (14 atoms, 48 k-points): 7 s (bands at 105 k-points) and 20 s (bands at 393 k-points) on 16 vCPUs (AMD EPYC).", "r²SCAN single point with band energies (14 atoms, 48 k-points, bands at 1 k-point): 12 s on 4 vCPUs (AMD EPYC).", "Together these used 14 vCPU-minutes."]}}